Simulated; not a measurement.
{"defect": "a dangling bond on Si, backed by three C", "passivant": "H", "place": "0.9 Å into the 4H-SiC from interface 1, the Si face, (0001), of 4H-SiC under Al₂O₃", "stack": "Al₂O₃ on 4H-SiC(0001)", "series": ["one dangling bond's passivants (at H158, a dangling bond on Si, backed by three C) in a stack of Al₂O₃ on 4H-SiC(0001), by the passivant", "H on the dangling bonds in a stack of Al₂O₃ on 4H-SiC(0001)"], "model": "The clean cell has 285 atoms and is 11.1 × 11.1 Å in the plane. It repeats 12 Å of 4H-SiC and 12 Å of amorphous Al₂O₃, with no vacuum. The cell is a periodic stack of 12 Å of 4H-SiC(0001), at its own r²SCAN lattice in the plane, and 12 Å of amorphous Al₂O₃, of about 3.1 g/cm³. The channel's two faces have 13 Si–O, 7 C–Al, 6 C–O, 2 C–H and 2 Si–H bonds. The film has just enough oxygen to close every shell. The learned potentials NEP89 and PET-MAD melted the film and cooled it over about 90 ps, with restraints that kept the faces' chosen bonds, the layers and a small dipole, and kept it from crystallising. It was chosen from several such quenches for a clean gap and a weak field in the channel, in r²SCAN. r²SCAN made and undid 12 defects in it, to let it settle, and relaxed its atoms and its period. A real interface has many local structures, and this is only one model. The disorder of so small a cell leaves a built-in field of about 0.9 V/nm in the film, in HSE06, which shifts its levels with depth.", "method": "Plane-wave PAW DFT in our DFT code, with waves that fade out about a cutoff of 510 eV and end at 561, the one k-point (¼, ¼, ¼) and 0.01 eV of Gaussian smearing. The meta-GGA r²SCAN and the screened hybrid HSE06 each relaxed all the atoms, at a fixed lattice. The learned potential PET-MAD, which knows no charge, relaxed 10 starts of the bare defect and 13 with the passivant, and proposed their forms. Rough neutral single points, and then the relaxed states' orbitals, suggested which charges could be stable with the Fermi level between about -1.6 and 3.8 eV on HSE06's scale below. No charge past ±4 was tried, nor past ±2 in a cell that differs from the clean one only by an O atom or an added H. r²SCAN relaxed the likeliest forms, and any that were built by rule, with the charge +1, 0 or −1 when bare and 0 with the passivant. In each charge that the passivated one held, it also relaxed any new form among the lowest two that another learned potential found from those forms and 32 or more distortions. HSE06 relaxed the lowest of them, and further starts. Each charge's lowest state was then solved again with a free spin and a search for lower electronic states. A charge counts only if it stays at the defect, and its periodic images are removed by this study's own solution of Komsa and Pasquarello's model for layered dielectrics. The single points are only of the charges that HSE06 holds. So small a cell can't show a shallow level. A layer's band edges are calculated apart, in the same functional on a k-mesh, and lined up by the potential at its inner atoms. They are the bulk material's, and lack a thin layer's confinement, though a monolayer's are those of the lone sheet. A crystal's have r²SCAN's shift from spin–orbit coupling, which nothing else has, and a glass's lie in the tails of its bands. No energy has vibrations or temperature.", "known_errors": "Against 10 measured activation energies of H₂'s reaction with dangling bonds and of the H's loss, with zero-point terms, HSE06 was 0.35 eV off on average (16% of their size). That missed our marks, but beat predicting no change between like cases. The others' mean misses were: HISS 0.36 eV (17%), r²SCAN 0.39 eV (18%). At the Si and Ge of a channel, its barriers counted from H₂ in the gas were on average 0.33 eV too low (21%), and its energies to free an H atom 0.48 eV too high (18%). Some of the measured barriers count from H₂ dissolved in the oxide, which could move that first error by 0.1 eV (6%) either way. Those are all in Si, SiGe, SiC or SiO₂, and no other material's, passivant's or step's energy was checked. r²SCAN's anharmonic X–H stretches were on average 2.6% from 12 measured ones, some of them on free surfaces. That failed our check, as it did no better between like cases than predicting no change. Against 10 measured levels of dangling bonds at Si and SiC under SiO₂, HSE06 was 0.58 eV off on average (28% of the gap). That failed our check, as it did no better between like cases than predicting no change. On Si its +1/0 levels were on average 0.31 eV too low (28%), and its 0/−1 levels 0.13 eV too high (12%). On SiC those of a C adatom over a second-layer C, which may not be the measured centre, were 2.01 eV too high (62%). On the hollow site, which was tried afterwards, its +1/0 level was 0.43 eV too low (13%), and its 0/−1 level 0.92 eV too high (28%). Against 46 measured levels of main-group defects in bulk crystals, placed in the middle of such stacks' channels, HSE06 gave a value for 43, and was 0.13 eV off on average (7% of the gap). That missed our marks, but beat predicting no change between like cases. Against 24 measured levels of transition metals placed likewise, HSE06 was 0.18 eV off on average (13% of the gap). That passed our check. Against 9 measured levels in insulators, which are less surely assigned, HSE06 gave a value for 7, and was 0.54 eV off on average (8% of the insulator's calculated gap), mostly too low. That missed our marks, but beat predicting no change between like cases. Against 36 measured valence offsets at insulators, HSE06 was 0.73 eV off on average (36% of their size), mostly too low. That missed our marks, but beat predicting no change between like cases. HSE06's isotropic hyperfine couplings were a median of 22% from 9 measured ones. That missed our marks, but beat predicting no change between like cases. This stack's HSE06 barrier for holes from 4H-SiC into amorphous Al₂O₃, at its (0001) face, is 0.25 eV (14%) under one laboratory's measurement. This stack's HSE06 barrier for electrons from 4H-SiC into amorphous Al₂O₃, at its (0001) face, is 0.89 eV (57%) under one laboratory's measurement. A 4×4 k-mesh moved r²SCAN's formation energies of seven defects by up to 0.03 eV (about 1%) in a stack on Si that is 12 Å wide, and a Si vacancy's by 0.18 eV (about 5%) in one of 11 Å. The search for forms had one round unless the method says two, and it can miss a lower one, above all in a glass. After one round, a harder search put some charge over 0.1 eV lower in r²SCAN in 18 of 70 random defects, by 0.55 eV on average (19% of those formation energies) and up to 1.3. After two, a third round did so in 8 of 50 others, by 0.47 eV on average (23% of those formation energies) and up to 1.0. A state with fewer than two unpaired electrons had our DFT code's light search for lower electronic states, and its standard one lowered none of 180 such states. In 139 defects, VASP's r²SCAN levels on the same structures differed by 0.02 eV on average (0.8% of the first layer's HSE06 gap). In 73 cases drawn at random, a wider search from another seed found a passivated form over 0.1 eV lower in r²SCAN for 21, by up to 3.44 eV (74% of its binding energy). In 69 cases, VASP's r²SCAN binding energy on the same structures differed by 0.03 eV on average (0.5%).", "notes": ["The passivated site is the clean stack's own, which was built round this H.", "In each charge the search preferred forms in which the passivant stays as a cap on that atom. One with other bonds can be lower.", "The lone interstitial: In HSE06's charge +1 it brings the new bonds C69–H286 and Si84–H286. In HSE06's charge −1 it brings the new bonds Si50–H286, Si51–H286 and Si54–H286.", "With the passivant: No other charge was run, as no form had an orbital at the defect that could take one in that range. This cell can't show a shallow level."], "conventions": "Edges, levels and orbitals count from each functional's own valence edge of 4H-SiC, where that layer comes nearest to the bare defect, though a lone interstitial inside that layer counts from the edge at its own place. A built-in field makes that edge vary with depth, which moves any energy that changes the charge. A binding energy is what it takes to remove the passivant, and a reaction energy is negative where passivation gives energy off. An energy at an edge or at mid-gap has the Fermi level there in 4H-SiC, and each defect in its lowest held charge. Atoms keep their numbers in the clean stack, added ones follow those, and z runs across the layers. Each near atom is at its periodic image nearest the defect, so a bond may cross the cell's edge. An IAO charge is an atom's charge in our DFT code's intrinsic atomic orbitals.", "band_edges_eV": {"HSE06": {"4H-SiC": {"valence": 0.0, "conduction": 3.13}, "amorphous Al₂O₃": {"valence": -1.6, "conduction": 3.84}}, "HISS": {"4H-SiC": {"valence": 0.0, "conduction": 3.67}, "amorphous Al₂O₃": {"valence": -1.91, "conduction": 4.59}}, "TASK": {"4H-SiC": {"valence": 0.0, "conduction": 2.96}, "amorphous Al₂O₃": {"valence": -1.37, "conduction": 4.75}}, "r²SCAN": {"4H-SiC": {"valence": 0.0, "conduction": 2.6}, "amorphous Al₂O₃": {"valence": -1.2, "conduction": 3.17}}, "G₀W₀ from HSE06, in the bulk crystal, on HSE06's scale, with no like correction to the defect's levels": {"known_error": "G₀W₀'s edges aren't shown to be better than the hybrids'. It has no vertex terms or vibrations, its gap of Si is 1.41 eV, or 26% over the 1.12 measured at room temperature, and a start from r²SCAN made seven crystals' gaps 6 to 15% narrower.", "4H-SiC": {"valence": -0.68, "conduction": 3.01}}}, "binding_energy_eV": {"against a free H atom": {"with both in charge 0": {"HSE06": 3.89, "HISS": 3.96, "r²SCAN": 3.93}, "at the valence edge": {"HSE06": 2.24, "HISS": 2.0, "r²SCAN": 2.8}, "at mid-gap": {"HSE06": 3.81, "HISS": 3.83, "r²SCAN": 3.93}, "at the conduction edge": {"HSE06": 3.3, "HISS": 3.33, "r²SCAN": 3.46}}, "against interstitial H, as found at one place 4.8 Å into the 4H-SiC": {"at the valence edge, where HSE06 gives that the charge +1": {"HSE06": 0.56, "r²SCAN": 1.48}, "at mid-gap, where HSE06 gives that the charge +1": {"HSE06": 3.69, "r²SCAN": 3.91}, "at the conduction edge, where HSE06 gives that the charge −1": {"HSE06": 2.04, "r²SCAN": 2.25}}}, "reaction_energy_at_mid-gap_eV": {"exchanging atoms with H₂ molecules": {"HSE06": -1.55, "HISS": -1.57, "r²SCAN": -1.59}}, "effect on the gap of 4H-SiC": {"bare, it has a deep level in the gap; with the passivant, it is neutral across the gap": ["HSE06", "HISS", "r²SCAN"]}, "lowest_held_charges_as_the_Fermi_level_rises_through_that_gap": {"bare": {"HSE06": ["+1", "0", "−1"], "HISS": ["+1", "0", "−1"], "TASK": ["+1", "0", "−1"], "r²SCAN": ["+1", "0", "−1"]}, "passivated": {"HSE06": ["0"], "HISS": ["0"], "r²SCAN": ["0"]}}, "charge_transition_levels_eV": {"bare": {"+1/0": {"HSE06": 1.65, "HISS": 1.97, "TASK": 1.27, "r²SCAN": 1.13}, "0/−1": {"HSE06": 2.55, "HISS": 3.04, "TASK": 2.25, "r²SCAN": 2.14}}, "passivated": "No deep level was found."}, "agreement_of_the_functionals": {"spread_of_the_binding_energy_at_mid-gap": "0.12 eV, or 3% of HSE06's binding energy", "all_give_the_reaction_with_the_elements_one_sign": true, "all_give_one_effect_on_the_gap": true}, "bare_at_mid-gap_in_HSE06": [{"charge": "+1", "net_spin_moment_mu_B": 0, "atoms": [{"atom": "Si143", "bonds_angstrom": {"C131": 1.793, "C127": 1.81, "C126": 1.812}, "bond_angles_degrees": [118.0, 119.1, 120.5], "iao_charge": 1.22, "iao_charge_in_the_clean_stack": 0.94}], "largest_move_of_a_host_atom_angstrom": {"within 5 Å": 0.44, "beyond": 0.04}, "localised_orbitals": [{"eV": 2.65, "spin": "both", "filling": 0.0, "share_on_the_near_atoms": 0.69, "largest_shares": {"Si143": 0.38}}], "included_correction_for_periodic_images_eV": 0.11}], "passivated_in_HSE06": [{"charge": "0", "net_spin_moment_mu_B": 0, "atoms": [{"atom": "Si143", "bonds_angstrom": {"H158": 1.491, "C131": 1.869, "C127": 1.886, "C126": 1.886}, "bond_angles_degrees": [107.5, 108.1, 109.6, 110.0, 110.2, 111.3], "iao_charge": 0.94, "iao_charge_in_the_clean_stack": 0.94}, {"atom": "H158", "bonds_angstrom": {"Si143": 1.491}, "iao_charge": -0.13, "iao_charge_in_the_clean_stack": -0.13}], "distances_across_the_defect_angstrom": {"Si143–H158": 1.49}, "largest_move_of_a_host_atom_angstrom": {"within 5 Å": 0.0, "beyond": 0.0}, "included_correction_for_periodic_images_eV": 0.0, "near_atoms_angstrom": {"Si143": [0.01, 0.01, -0.75], "H158": [-0.01, -0.01, 0.75], "C126": [-0.42, -1.72, -1.35], "C127": [-1.29, 1.24, -1.34], "C131": [1.72, 0.5, -1.35], "O153": [-1.96, -2.19, 0.94], "O162": [2.16, 2.08, 0.91], "O154": [-2.91, 0.67, 0.94], "Si147": [2.12, 2.21, -0.69], "Si138": [-2.12, -2.2, -0.74], "Si142": [0.88, -2.94, -0.77], "Si139": [-3.0, 0.71, -0.72], "Si144": [-0.87, 2.96, -0.73], "Al274": [-2.2, -0.79, 2.25], "O257": [-0.81, -1.81, 3.04], "O199": [-1.88, 0.87, 3.04], "Si116": [1.71, 0.5, -3.23], "Si112": [-1.28, 1.24, -3.23], "Si111": [-0.42, -1.71, -3.25]}}], "hydrogen's_vibrations_in_r²SCAN": {"charge": "0", "stretches_with_only_that_bond's_atoms_moving_per_cm": [{"bond": "Si143–H158", "length_angstrom": 1.493, "with_H": {"harmonic": 2154, "anharmonic_fundamental": 2085}, "with_D": {"harmonic": 1550, "anharmonic_fundamental": 1514}}], "harmonic_modes_of_its_H_with_all_other_atoms_held_per_cm": [792, 809, 2123], "their_zero_point_energy_eV": {"H": 0.231, "D": 0.163}}, "run_times": ["r²SCAN relaxation in our DFT code, 24 runs (284 to 286 atoms): 49 to 520 s each on 16 vCPUs (AMD EPYC, AMD EPYC 9755, Intel Xeon, Intel Xeon 6975P-C).", "search of the defect's forms with the learned potential PET-MAD, 4 runs (284 to 286 atoms): 223 to 596 s each on 16 vCPUs (AMD EPYC, Intel Xeon).", "r²SCAN single point with a search for lower states in our DFT code, 5 runs (284 to 285 atoms): 80 to 159 s each on 16 vCPUs (AMD EPYC, Intel Xeon 6975P-C).", "r²SCAN rough single points on the proposed forms in our DFT code, 10 runs (284 to 286 atoms): 70 to 120 s each on 16 vCPUs (AMD EPYC, AMD EPYC 9755, Intel Xeon, Intel Xeon 6975P-C).", "HSE06 relaxation in our DFT code, 10 runs (284 to 286 atoms): 221 to 626 s each on 16 vCPUs (AMD EPYC, AMD EPYC 9755, Intel Xeon, Intel Xeon 6975P-C).", "HSE06 single point with a search for lower states in our DFT code, 3 runs (284 to 285 atoms): 28 to 33 s each on one H200.", "HSE06 single point with a search for lower states in our DFT code, 4 runs (284 to 286 atoms): 29 to 42 s each on one H100.", "HISS single point with a search for lower states in our DFT code, 2 runs (284 to 285 atoms): 46 to 75 s each on one H200.", "HISS single point with a search for lower states in our DFT code, 2 runs (284 atoms): 48 to 55 s each on one H100.", "TASK single point with a search for lower states in our DFT code, 4 runs (284 to 285 atoms): 85 to 197 s each on 16 vCPUs (AMD EPYC).", "relaxations with a learned potential, and not DFT, 7 runs (285 to 286 atoms): 7 to 16 s each on one shared H100.", "HSE06 single point with a search for lower states in our DFT code (285 atoms): 1,433 s on 32 vCPUs (Intel Xeon).", "HISS single point with a search for lower states in our DFT code (285 atoms): 746 s on 32 vCPUs (Intel Xeon).", "r²SCAN displacements of hydrogen in our DFT code (285 atoms): 744 s on 16 vCPUs (AMD EPYC 9755).", "r²SCAN relaxation in our DFT code, 2 runs (286 atoms): 12 to 14 s each on one H100.", "r²SCAN single point with a search for lower states in our DFT code, 3 runs (286 atoms): 10 to 15 s each on one H100."]}